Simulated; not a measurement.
{"material": "Fd-3m LaRh₂(100) on P6/mmm YB₂(11-20)", "family": "joints between two conductors", "design": {"substrate": "YB2", "film": "LaRh2", "fit": 1}, "method": "One abrupt interface between two stoichiometric slabs in vacuum, at 0 K, with the film strained to the substrate. Indices are on the axes of each space group's standard setting. Each crystal was relaxed beforehand in r²SCAN+rVV10 in VASP. The learned potential PET-MAD ranked its faces and endings, and with D3 chose the arrangement, and but for magnetic metals and some other magnets set the film's thinning and inner displacements and each slab's far face, which DFT holds as they are. r²SCAN+rVV10 in our DFT code (PAW, 480 eV, dipole correction) relaxed up to 6 Å on each side of the interface, and the same atoms of each slab alone, for up to three pairs of endings. The values are those of the pair with the highest work of separation less the cost of its two cuts, which is the potential's less what the bare slabs gain in DFT.", "check_against_measurements": {"summary": "The works were compared with published values for 30 pairs. The 6 pairs of solid elements, whose values rest on estimated surface energies, were 0.27 J/m² off (root mean square), but the 24 of a metal on a carbide, nitride or boride, mostly measured as liquid drops and then raised by 28% (the median by which the solid metals' calculated surface energies exceed their liquids' measured surface tensions), were 1.3 J/m² too high on average, and their differences hardly beat predicting none (1.15 against 1.26 J/m²). The work functions of 41 faces, nearly all of elements, were 0.31 eV off, and 0.11 eV too low on average. Works between other compounds, and the distance, are unchecked. About a fifth of the library was added after this comparison: most of its magnets, ordered alloys and semimetals, every crystal of over 24 atoms, and those with Pr, Nd or a noble gas.", "properties": {"work of separation": {"bar": "missed, with an error in a change of 1.18 J/m², against a bar of 0.45 and 1.44 for predicting no change", "least_change_taken_as_resolved": "1.45 J/m²"}, "contact potential": {"bar": "missed, with an error in a change of 0.41 eV, against a bar of 0.30 and 0.82 for predicting no change", "least_change_taken_as_resolved": "0.45 eV"}}}, "warnings": ["Nothing tests how far the two crystals would react in time, or whether this interface could be grown. Other faces, endings or oxygen contents can give very different values."], "substrate": {"formula": "YB2", "space_group": "P6/mmm", "lattice_lengths_A": [3.296, 3.296, 3.86], "face": "(11-20)", "cells_in_the_ending": 1, "outer_planes_before_relaxing": "YB₂, YB₂ at 1.6 Å", "on_the_relaxed_bare_face": "each element's outermost atom lies at a depth of 0.0 Å for Y and 0.4 Å for B", "bare_work_function_eV": 3.09}, "film": {"formula": "LaRh2", "space_group": "Fd-3m", "lattice_lengths_A": [7.628, 7.628, 7.628], "face": "(100)", "cells_in_the_ending": 1, "outer_planes_before_relaxing": "Rh₂, La at 1.0 Å, Rh₂ at 1.9 Å, La at 2.9 Å", "on_the_relaxed_bare_face": "each element's outermost atom lies at a depth of 0.0 Å for Rh and 0.3 Å for La", "note": "The lattice lengths are the unstrained crystal's, and the bare levels the strained film's.", "bare_work_function_eV": 3.92}, "fit": "3 cells of LaRh₂(100) on 4 of YB₂(11-20), with [001] along [0001], in 88.1 Å² and 147 atoms; the film is strained by +1.2% and −0.2% in the plane and −0.6% along its normal", "values": {"work_of_separation_J_per_m2": 3.17, "shortest_distance_across_A": 2.0, "contact_potential_eV": 0.83}, "standard_errors": {}, "definitions": {"work_of_separation_J_per_m2": "The energy to part the interface into two relaxed slabs, with the film still strained.", "shortest_distance_across_A": "The shortest distance between an atom of the substrate and one of the film.", "contact_potential_eV": "The film's work function less the substrate's, on the bare faces that join."}, "search": ["the learned potential PET-MAD, with D3's dispersion, relaxed 30 placings of 3 pairs of endings, and has a work of separation of 3.17 J/m² for this one", "YB₂ ends, before relaxing and in one cell of its face, in YB₂, YB₂ at 1.6 Å", "LaRh₂ ends, before relaxing and in one cell of its face, in Rh₂, La at 1.0 Å, Rh₂ at 1.9 Å, La at 2.9 Å"], "other_endings": ["in the same DFT with LaRh₂ ending in La, Rh₂ at 1.0 Å, La at 1.9 Å, Rh₂ at 2.9 Å, which ranks 0.49 J/m² behind: contact potential −0.37 eV and work of separation 2.59 J/m², with a bare work function of 2.72 eV for LaRh₂ and Rh–B nearest across (its joined cell's furthest atom, of La, moved 3.12 Å; less sure, for a rearranged joined cell, a rearranged bare slab, the start of a reaction or of mixing and a slab that may have changed form)", "in the same DFT with LaRh₂ ending in Rh, La at 1.0 Å, Rh₂ at 1.9 Å, La at 2.9 Å (the cut goes through a plane of Rh₂, and leaves it partly filled, with Rh), which ranks 0.53 J/m² behind: contact potential +0.22 eV and work of separation 2.74 J/m², with a bare work function of 3.31 eV for LaRh₂ and Rh–B nearest across (its joined cell's furthest atom, of La, moved 1.33 Å; less sure, for a rearranged joined cell)"], "bonding": "shortest distance across 2.00 Å (Rh–B, the film's atom first); contacts within 1.17 times their covalent radii and 0.7 Å of both atoms' shortest: Rh–B 11.3 per nm² at 2.00–2.58 Å, Rh–Y 9.1 per nm² at 2.56–3.56 Å, La–B 3.4 per nm² at 2.87–3.01 Å, La–Y 2.3 per nm² at 3.27–3.47 Å", "structure": {"cell_A": [[-7.72, 0.0, 0.0], [-3.86, -11.417, 0.0], [0.0, 0.0, 38.4]], "symbols": "Y B B Y B B Y B B Y B B Y B B Y B B Y B B Y B B Y B B Y B B Y B B Y B B Y B B Y B B Y B B Y B B Y B B Y B B Y B B Y B B Y B B Y B B Y B B Y B B Y B B Y B B Y B B Y B B La Rh Rh La Rh Rh La Rh Rh La Rh Rh La Rh Rh La Rh Rh La Rh Rh La Rh Rh La Rh Rh La Rh Rh La Rh Rh La Rh Rh La Rh Rh La Rh Rh La Rh Rh La Rh Rh La Rh Rh La Rh Rh La Rh Rh La Rh Rh La Rh Rh", "substrate_atoms": 84, "positions_from_the_learned_potential_A": [[-11.57, -11.42, 7.19], [-5.79, -2.02, 7.62], [-5.79, -3.69, 7.62], [-7.72, -2.85, 9.06], [-5.79, -4.8, 8.98], [-5.79, -0.91, 8.99], [-11.58, -11.42, 10.64], [-5.79, -1.91, 10.71], [-5.79, -3.8, 10.71], [-7.72, -2.85, 12.33], [-5.79, -4.76, 12.33], [-5.79, -0.95, 12.33], [-11.57, -11.41, 14.0], [-5.77, -1.91, 13.96], [-5.77, -3.81, 13.96], [-7.72, -2.85, 15.48], [-5.81, -4.77, 15.61], [-5.83, -0.96, 15.67], [-7.71, -5.75, 17.23], [-5.96, -2.04, 17.08], [-5.96, -3.76, 17.17], [-7.71, -11.42, 7.19], [-1.93, -2.02, 7.62], [-1.93, -3.69, 7.62], [-3.86, -2.85, 9.06], [-1.93, -4.8, 8.98], [-1.93, -0.91, 8.99], [-7.72, -11.42, 10.64], [-1.93, -1.91, 10.71], [-1.93, -3.8, 10.71], [-3.86, -2.85, 12.33], [-1.93, -4.76, 12.33], [-1.93, -0.95, 12.33], [-3.85, -0.01, 14.0], [-1.94, -1.89, 13.96], [-1.96, -3.8, 13.96], [-3.88, -2.85, 15.72], [-1.96, -4.78, 15.65], [-1.88, -0.92, 15.61], [-3.87, -5.61, 17.49], [-1.82, -1.98, 17.07], [-1.77, -3.72, 17.07], [-7.71, -5.71, 7.19], [-5.79, -7.73, 7.62], [-5.79, -9.4, 7.62], [-7.72, -8.56, 9.06], [-5.79, -10.5, 8.98], [-5.79, -6.62, 8.99], [-7.72, -5.71, 10.64], [-5.79, -7.62, 10.71], [-5.79, -9.51, 10.71], [-7.72, -8.56, 12.33], [-5.79, -10.47, 12.33], [-5.79, -6.66, 12.33], [-7.73, -5.71, 13.97], [-5.78, -7.61, 13.95], [-5.77, -9.51, 13.96], [-7.7, -8.56, 15.6], [-5.72, -10.48, 15.65], [-5.78, -6.63, 15.6], [-7.68, -11.37, 17.28], [-5.74, -7.68, 17.0], [-5.76, -9.37, 17.09], [-3.85, -5.71, 7.19], [-9.65, -7.73, 7.62], [-9.65, -9.4, 7.62], [-3.86, -8.56, 9.06], [-9.65, -10.5, 8.98], [-9.65, -6.62, 8.99], [-3.86, -5.71, 10.64], [-9.65, -7.62, 10.71], [-9.65, -9.51, 10.71], [-3.86, -8.56, 12.33], [-9.65, -10.47, 12.33], [-9.65, -6.66, 12.33], [-3.86, -5.7, 14.0], [-9.66, -7.61, 13.96], [-9.65, -9.52, 13.95], [-3.85, -8.57, 15.61], [-9.65, -10.51, 15.63], [-9.69, -6.66, 15.66], [-7.63, -0.06, 17.68], [-9.66, -7.71, 17.11], [-9.66, -9.45, 16.97], [-1.57, -2.53, 31.21], [-2.49, -5.43, 30.34], [-4.49, -3.41, 30.35], [-7.36, -4.42, 29.36], [-2.53, -3.48, 28.55], [-4.46, -5.37, 28.55], [-9.29, -6.32, 27.52], [-2.53, -1.57, 26.62], [-8.31, -3.47, 26.63], [-3.49, -4.42, 25.67], [-2.52, -7.27, 24.72], [-8.32, -5.37, 24.72], [-1.47, -2.59, 23.81], [-2.47, -5.36, 22.84], [-4.41, -3.52, 22.75], [-7.33, -4.25, 21.69], [-2.38, -3.55, 20.87], [-4.17, -5.65, 20.79], [-9.21, -6.48, 20.02], [-2.41, -1.66, 19.01], [-7.86, -3.02, 18.32], [-5.43, -6.33, 31.21], [-6.35, -9.24, 30.34], [-8.35, -7.22, 30.35], [-3.5, -8.23, 29.36], [-6.39, -7.28, 28.55], [-8.32, -9.17, 28.55], [-5.42, -10.13, 27.52], [-6.39, -5.38, 26.62], [-4.45, -7.27, 26.63], [-7.35, -8.22, 25.67], [-6.38, -11.07, 24.72], [-4.46, -9.17, 24.72], [-5.46, -6.21, 23.72], [-6.44, -9.16, 22.87], [-8.29, -7.23, 22.88], [-3.61, -8.23, 21.96], [-6.44, -7.18, 20.95], [-8.51, -9.1, 21.06], [-5.84, -9.96, 20.0], [-6.16, -5.11, 19.19], [-4.75, -7.72, 18.82], [-9.29, -10.14, 31.21], [-6.35, -1.63, 30.34], [-4.49, -11.02, 30.35], [-3.5, -0.62, 29.36], [-10.25, -11.09, 28.55], [-0.6, -1.56, 28.55], [-5.42, -2.52, 27.52], [-10.25, -9.18, 26.62], [-8.31, -11.08, 26.63], [-7.35, -0.61, 25.67], [-6.38, -3.46, 24.72], [-4.46, -1.56, 24.72], [-9.31, -10.16, 23.74], [-6.39, -1.58, 22.75], [-4.53, -11.14, 22.86], [-3.41, -0.79, 22.04], [-10.63, -10.83, 20.85], [-0.53, -1.54, 20.79], [-5.09, -2.62, 19.73], [-10.13, -9.11, 18.88], [-8.4, -11.34, 19.73]], "relaxed_positions_A": [[-11.57, -11.42, 7.19], [-5.79, -2.02, 7.62], [-5.79, -3.69, 7.62], [-7.72, -2.85, 9.06], [-5.79, -4.8, 8.98], [-5.79, -0.91, 8.99], [-11.58, -11.42, 10.64], [-5.79, -1.91, 10.71], [-5.79, -3.8, 10.71], [-7.72, -2.85, 12.33], [-5.79, -4.76, 12.33], [-5.79, -0.95, 12.33], [-11.57, -11.41, 14.01], [-5.77, -1.91, 13.95], [-5.77, -3.8, 13.95], [-7.73, -2.85, 15.47], [-5.8, -4.77, 15.6], [-5.81, -0.96, 15.65], [-7.71, -5.73, 17.25], [-5.96, -2.05, 17.08], [-5.94, -3.76, 17.14], [-7.71, -11.42, 7.19], [-1.93, -2.02, 7.62], [-1.93, -3.69, 7.62], [-3.86, -2.85, 9.06], [-1.93, -4.8, 8.98], [-1.93, -0.91, 8.99], [-7.72, -11.42, 10.64], [-1.93, -1.91, 10.71], [-1.93, -3.8, 10.71], [-3.86, -2.85, 12.33], [-1.93, -4.76, 12.33], [-1.93, -0.95, 12.33], [-3.85, -0.0, 14.02], [-1.94, -1.89, 13.94], [-1.96, -3.79, 13.95], [-3.88, -2.84, 15.71], [-1.94, -4.74, 15.64], [-1.9, -0.91, 15.58], [-3.87, -5.62, 17.48], [-1.83, -1.93, 17.01], [-1.78, -3.68, 17.1], [-7.71, -5.71, 7.19], [-5.79, -7.73, 7.62], [-5.79, -9.4, 7.62], [-7.72, -8.56, 9.06], [-5.79, -10.5, 8.98], [-5.79, -6.62, 8.99], [-7.72, -5.71, 10.64], [-5.79, -7.62, 10.71], [-5.79, -9.51, 10.71], [-7.72, -8.56, 12.33], [-5.79, -10.47, 12.33], [-5.79, -6.66, 12.33], [-7.74, -5.71, 14.0], [-5.78, -7.61, 13.94], [-5.77, -9.49, 13.95], [-7.7, -8.56, 15.59], [-5.75, -10.45, 15.62], [-5.79, -6.63, 15.59], [-7.66, -11.38, 17.29], [-5.75, -7.69, 16.99], [-5.76, -9.38, 17.08], [-3.85, -5.71, 7.19], [-9.65, -7.73, 7.62], [-9.65, -9.4, 7.62], [-3.86, -8.56, 9.06], [-9.65, -10.5, 8.98], [-9.65, -6.62, 8.99], [-3.86, -5.71, 10.64], [-9.65, -7.62, 10.71], [-9.65, -9.51, 10.71], [-3.86, -8.56, 12.33], [-9.65, -10.47, 12.33], [-9.65, -6.66, 12.33], [-3.85, -5.69, 14.03], [-9.66, -7.62, 13.96], [-9.65, -9.51, 13.95], [-3.84, -8.56, 15.61], [-9.65, -10.5, 15.62], [-9.68, -6.67, 15.65], [-7.62, -0.06, 17.63], [-9.67, -7.7, 17.12], [-9.65, -9.43, 16.97], [-1.61, -2.6, 31.23], [-2.53, -5.51, 30.36], [-4.53, -3.49, 30.37], [-7.4, -4.5, 29.38], [-2.57, -3.55, 28.57], [-4.5, -5.44, 28.57], [-9.33, -6.4, 27.54], [-2.57, -1.65, 26.64], [-8.36, -3.54, 26.65], [-3.53, -4.49, 25.69], [-2.56, -7.34, 24.74], [-8.36, -5.44, 24.74], [-1.51, -2.66, 23.83], [-2.52, -5.44, 22.89], [-4.48, -3.6, 22.79], [-7.36, -4.34, 21.75], [-2.44, -3.6, 20.98], [-4.2, -5.67, 20.84], [-9.26, -6.53, 20.02], [-2.43, -1.88, 18.96], [-7.79, -2.97, 18.29], [-5.47, -6.41, 31.23], [-6.39, -9.31, 30.36], [-8.39, -7.29, 30.37], [-3.54, -8.3, 29.38], [-6.43, -7.36, 28.57], [-8.36, -9.25, 28.57], [-5.47, -10.2, 27.54], [-6.43, -5.45, 26.64], [-4.5, -7.35, 26.65], [-7.39, -8.3, 25.69], [-6.42, -11.15, 24.74], [-4.5, -9.25, 24.74], [-5.5, -6.31, 23.76], [-6.48, -9.2, 22.89], [-8.35, -7.28, 22.89], [-3.63, -8.3, 22.0], [-6.46, -7.22, 20.94], [-8.52, -9.13, 21.04], [-5.8, -10.01, 20.02], [-6.13, -5.11, 19.21], [-4.79, -7.75, 18.82], [-9.33, -10.22, 31.23], [-6.39, -1.7, 30.36], [-4.53, -11.1, 30.37], [-3.54, -0.69, 29.38], [-10.29, -11.16, 28.57], [-0.64, -1.63, 28.57], [-5.47, -2.59, 27.54], [-10.29, -9.26, 26.64], [-8.36, -11.15, 26.65], [-7.39, -0.68, 25.69], [-6.42, -3.54, 24.74], [-4.5, -1.63, 24.74], [-9.35, -10.21, 23.76], [-6.46, -1.61, 22.78], [-4.56, -11.19, 22.85], [-3.43, -0.83, 22.08], [-10.62, -10.92, 20.87], [-0.57, -1.58, 20.78], [-5.16, -2.62, 19.78], [-10.1, -9.15, 18.89], [-8.36, -11.4, 19.76]], "largest_force_eV_per_A": 0.052}, "run_times": ["structure search with the learned potential PET-MAD and D3 (147 atoms): 409 s on 16 vCPUs (AMD EPYC).", "r²SCAN+rVV10 relaxation of a slab in our DFT code, 7 runs (63 to 147 atoms): 52 to 1,038 s each on 16 vCPUs (Intel Xeon).", "r²SCAN+rVV10 single point of a slab in our DFT code, 7 runs (63 to 147 atoms): 120 to 445 s each on 16 vCPUs (Intel Xeon)."]}